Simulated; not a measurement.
{"formula": "Pb2CuO2IBr", "space_group": "Cm", "property": "effective masses", "method": {"name": "r²SCAN+rVV10 without spin–orbit coupling or phonons, as the bare bands' conductivity masses, averaged over each edge's carriers at 300 K", "program": "The DFT code and BoltzTraP2 26.3.1", "known_error": "We have no test on magnets, whose masses depend strongly on the functional."}, "notes": ["The layers lie in the ab plane.", "A carrier's mass is the harmonic mean over directions.", "The distance to the next band is the least at one k-point, among the states within 0.1 eV of the edge.", "The masses are averaged over magnetic domains.", "Spin–orbit coupling on its heavy atoms can change the masses markedly.", "The moments are held in their order, which a real crystal may have lost at 300 K. Another order, even of nearly the same energy, can halve or double a heavy mass.", "The remaining notes are on the crystal's structure and ground state.", "r²SCAN binds monovalent Cu in oxides too weakly against divalent Cu and the metal, by about 0.1 eV for each Cu atom in our test against measurement. So it makes Cu₂O unstable against CuO and Cu, though the real one is stable. r²SCAN binds monovalent Cu in halides too weakly against divalent Cu and the metal, by 0.3 to 0.5 eV for each Cu atom in our tests against measurement. So it makes the real CuCl, CuBr and CuI unstable, and halides with less Cu too stable.", "The ground state's two gaps alone don't show whether spin–orbit coupling has inverted the bands.", "Without a U, the gap in r²SCAN+rVV10 of a compound with moments on an open d shell can be several times too narrow.", "With spin–orbit coupling a gap in r²SCAN+rVV10 is usually too narrow, unless the bands are inverted, so it needn't be nearer the real one than the gap without.", "r²SCAN+rVV10 can choose the wrong magnetic order, or give one to a crystal that really has none."], "caution": "Some of these results are doubtful; see the notes after them.", "values": {"electron_mass_mₑ": 0.98, "electron_masses_by_direction_mₑ": {"along b": 0.75, "at 2° from c": 0.92, "at 2° from the normal to the bc plane": 1.5}, "electron_mass_within_layers_mₑ": 0.95, "electron_density_of_states_mass_mₑ": 0.98, "effective_density_of_conduction_states_at_300_K_per_cm3": 2.4e+19, "distance_to_the_next_conduction_band_of_its_spin_eV": 2.62, "hole_mass_mₑ": 0.91, "hole_masses_by_direction_mₑ": {"at 4° from a": 0.53, "along b": 1.2, "at 4° from the normal to the ab plane": 1.9}, "hole_mass_within_layers_mₑ": 0.73, "hole_density_of_states_mass_mₑ": 1.5, "effective_density_of_valence_states_at_300_K_per_cm3": 4.8e+19, "distance_to_the_next_valence_band_of_its_spin_eV": 0.18}, "structure": {"cell": {"a": 11.743, "b": 3.9, "c": 7.964, "beta": 122.03}, "sites": [["Pb", "2a", 0, 0, 0], ["Pb", "2a", 0.3867, 0, 0.5522], ["Cu", "2a", 0.1922, 0, 0.7701], ["O", "2a", 0.0153, 0, 0.7169], ["O", "2a", 0.3713, 0, 0.8322], ["I", "2a", 0.7632, 0, 0.0932], ["Br", "2a", 0.6312, 0, 0.4853]], "relaxed_in": "r²SCAN+rVV10", "starting_structure": "a calculated one from the Open Quantum Materials Database"}, "ground_state": {"method": "r²SCAN+rVV10", "program": "dft", "energy_above_hull_meV_per_atom": 43, "magnetic_order": "antiferromagnetic"}, "notes_on_the_results": {"notes": ["The gap of these bands, 0.32 eV, is well under HSE06's, 1.47, but HSE06 can overstate the gaps of such compounds, so either may be the nearer.", "The magnetic cell is twice as large as the crystal's primitive cell. That folds the bands, so the next band can be the same one, brought from another wavevector.", "The remaining notes are on the crystal's structure and ground state.", "In its magnetic order, a distortion strains the crystal by up to 1.8% and shifts atoms by up to 0.08 Å, which is averaged out in the structure that is given."]}, "run_times": {"this_property": ["r²SCAN+rVV10 single point with band energies, 6 runs (14 atoms, 320 k-points, spin-polarised): from 1.8 min (bands at 1 k-point) to 3.5 min (bands at 320 k-points) on 16 vCPUs (Intel Xeon), summing to 17 min.", "BoltzTraP2, band interpolation and Boltzmann transport (14 atoms, 8 bands, 606 irreducible k-points): 14 s on 4 vCPUs (AMD EPYC).", "Together these used 4.6 vCPU-hours."]}}